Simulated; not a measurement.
{"formula": "Ca2NiPt4Ge3", "space_group": "P-4m2", "property": "orbital make-up of the electronic states", "method": {"name": "r²SCAN, with Löwdin's projections of the states", "program": "our DFT code", "known_error": "In our tests on 61 crystals, our DFT code and VASP agreed within 0.05 eV on a centre and 1 point on a share nine times in ten, but another choice of orbitals often changes a share by 10 to 60% of itself, and typically moves a centre by 0.1 eV, or by 0.3 for an early metal's d and 0.7 for a metal's p."}, "notes": ["Our DFT code projects the states on free atoms' orbitals, made orthogonal by Löwdin's method, and our own script averages over energy, so counts and shares are approximate.", "A shell's centre is the mean energy of the middle 80% of its filled states, over all its element's atoms, and its marks are the means around their 10% and 90% points. Its count includes its share of the bonds, so a formally empty shell has one too.", "Energies are from the Fermi level, and states are counted down to −12 eV, or −17 for Ge 4s and Ge 4p. A shell may have gaps between its marks, so its centre is a mean and needn't be a level. Weight in a distant band can pull a mark far out, and the centre too.", "Densities of states are of both spins, and are converged to about 5%, except beside narrow peaks and in dips. Those at the Fermi level are averaged over about 0.1 eV, so beside a steep edge they take in its tail.", "The rest of the states lies in shells that aren't named, such as most elements' outer s, or in no orbital, as between the atoms. Most metals' empty p shells aren't projected on, so their neighbours' counts and shares take in part of that weight.", "The empty d shell of Ca is projected on for the shares, and not for the counts.", "The d shell of Ca is wide enough to take in part of the neighbours' states, so its weight at the Fermi level can be too high.", "These states are calculated without spin–orbit coupling, which would split Pt 5d."], "values": {"filled_shells": {"Ni 3d": {"electrons_per_atom": 8.9, "centre_eV": -1.32, "lower_mark_eV": -3.7, "upper_mark_eV": -0.3}, "Pt 5d": {"electrons_per_atom": 9.1, "centre_eV": -4.03, "lower_mark_eV": -5.9, "upper_mark_eV": -2.1}, "Ge 4s": {"electrons_per_atom": 1.5, "centre_eV": -9.42, "lower_mark_eV": -11.0, "upper_mark_eV": -2.6}, "Ge 4p": {"electrons_per_atom": 3.1, "centre_eV": -4.1, "lower_mark_eV": -6.5, "upper_mark_eV": -0.8}}, "states_at_the_fermi_level_per_eV_per_atom": 0.61, "mean_states_per_eV_per_atom_in_ranges_from_the_fermi_level": {"−1.5 to 0 eV": 0.79, "−0.3 to 0 eV": 0.66, "0 to 0.3 eV": 0.59, "0 to 1.5 eV": 0.46}, "shares_at_the_fermi_level_percent": {"Pt 5d": 31, "Ge 4p": 26, "Ni 3d": 22, "Ca 3d": 9, "Ge 4s": 2, "the rest": 10}, "states_at_the_fermi_level_per_eV_per_atom_of_its_element": {"Ca 3d": 0.29, "Ni 3d": 1.35, "Pt 5d": 0.48, "Ge 4s": 0.043, "Ge 4p": 0.53}}, "structure": {"cell": {"a": 4.109, "c": 10.663}, "sites": [["Ca", "2g", 0, 0.5, 0.2414], ["Ni", "1a", 0, 0, 0], ["Pt", "1c", 0.5, 0.5, 0.5], ["Pt", "1d", 0, 0, 0.5], ["Pt", "2g", 0, 0.5, 0.865], ["Ge", "1b", 0.5, 0.5, 0], ["Ge", "2g", 0, 0.5, 0.6388]], "relaxed_in": "r²SCAN", "starting_structure": "a calculated one from the Alexandria database"}, "ground_state": {"method": "r²SCAN", "program": "our DFT code", "energy_above_hull_meV_per_atom": 42, "magnetic_order": "none"}, "notes_on_the_results": {"notes": ["Within 1.5 eV of the Fermi level the density of states, per eV and atom and averaged over about 0.1 eV, is highest (1.29) at −0.95 eV. It stays above half of that from −1.38 to −0.73 eV. Within 1.5 eV of the Fermi level it is lowest (0.36) at the upper end of that range."]}, "run_times": {"this_property": ["Our DFT code, r²SCAN single point with density of states, 2 runs (10 atoms, 324 k-points, 1,792-point k-mesh for the density of states): 32 to 43 s each on 16 vCPUs (AMD EPYC).", "Of these, the runs added for the analysis of the shells (methods run: r²SCAN) used 8.5 vCPU-minutes.", "Of these, the runs added for the analysis of the Fermi level (methods run: r²SCAN) used 11 vCPU-minutes.", "A calculation may also rest on runs that weren't added for it."]}}